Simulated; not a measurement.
{"formula": "IrSbSe4", "space_group": "C2/m", "property": "Mössbauer parameters", "of": {"nucleus": "193Ir"}, "method": {"name": "r²SCAN+rVV10", "program": "dft", "known_error": "These runs use's own PAW data, which differ from the ground state's."}, "notes": ["Spin–orbit coupling is left out, which can move the gradients at and beside Ir and Sb. In our tests it moved some heavy elements' by next to nothing, and Bi's in Bi₂Se₃ by over half.", "The remaining notes are on the crystal's structure and ground state.", "Without spin–orbit coupling, a narrow gap in r²SCAN+rVV10 of a compound of Sb, Te, Hg or Tl can be too wide as well as too narrow."], "values": {"sites": {"Ir": {"isomer_shift_mm_per_s": -0.79, "quadrupole_splitting_mm_per_s": 1.05, "Vzz_1e21_V_per_m2": 6.51, "asymmetry": 0.55, "Vzz_axis": "at 17° to its shortest bond (to Se)"}}}, "structure": {"cell": {"a": 13.192, "b": 3.764, "c": 6.516, "beta": 117.69}, "sites": [["Ir", "2a", 0, 0, 0], ["Sb", "2d", 0, 0.5, 0.5], ["Se", "4i", 0.1271, 0, 0.8128], ["Se", "4i", 0.3846, 0, 0.742]], "relaxed_in": "r²SCAN+rVV10", "starting_structure": "a calculated one from the Alexandria database"}, "ground_state": {"method": "r²SCAN+rVV10", "program": "dft", "energy_above_hull_meV_per_atom": 0, "magnetic_order": "none"}, "notes_on_the_results": {"notes": ["The parameters are for atoms at rest. Velocities are for the γ ray of 73 keV. The splitting has the sign of eQVzz, for the ground level's tabulated quadrupole moment Q of +751 mb (Stone, IAEA, INDC(NDS)-0833, 2021).", "By Löwdin's projections in the DFT code, Ir's d orbitals hold 7.87 electrons, and dxy + dx²−y² − (dxz + dyz)/2 − dz² is +0.07, with z along the axis of Vzz. These counts move charge from anions to cations, so they compare only between sites with like neighbours, and to about 0.03 electron. A positive imbalance makes Vzz more positive, but uneven p orbitals, which aren't counted, often outweigh it.", "The isomer shift is against Ir metal, from the density at the nucleus by a straight line that is fitted to the measured shifts of 7 sites. So few sites make the known error itself unsure, and five of them are complex ions, which we calculated in salts of our own choice."]}, "run_times": {"this_property": ["r²SCAN+rVV10 single point with electric field gradients (6 atoms, 288 k-points): 20 s on 4 vCPUs (Intel Xeon).", "r²SCAN+rVV10 single point (6 atoms, 288 k-points): 26 s on 4 vCPUs (AMD EPYC).", "Together these used 3.1 vCPU-minutes."]}}